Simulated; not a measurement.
{"formula": "BaSnO2", "space_group": "P2_1/c", "property": "Mössbauer parameters", "of": {"nucleus": "119Sn"}, "method": {"name": "r²SCAN", "program": "dft", "known_error": "In our tests its isomer shifts missed 27 measured ones by 0.12 mm/s on average, and its splittings were typically a quarter off, and too large for tin(II)."}, "notes": ["The parameters are for atoms at rest. Velocities are for the γ ray of 23.87 keV. The splitting has the sign of eQVzz, for the excited level's tabulated quadrupole moment Q of −132 mb (Stone, IAEA, INDC(NDS)-0833, 2021).", "The isomer shift is against CaSnO₃ or SnO₂, from the density at the nucleus by a straight line that is fitted to the measured shifts of 27 sites. How well it ranks similar crystals hasn't been tested.", "Spin–orbit coupling is left out, which can move the gradients at and beside Sn. In our tests it moved some heavy elements' by next to nothing, and Bi's in Bi₂Se₃ by over half.", "The remaining notes are on the crystal's structure and ground state.", "The gap in r²SCAN is typically 20 to 30% too narrow, by our tests."], "values": {"sites": {"Sn": {"isomer_shift_mm_per_s": 2.25, "quadrupole_splitting_mm_per_s": 2.16, "Vzz_1e21_V_per_m2": -25.6, "asymmetry": 0.33, "Vzz_axis": "at 49° to its shortest bond (to O)"}}}, "structure": {"cell": {"a": 5.268, "b": 11.015, "c": 5.464, "beta": 92.37}, "sites": [["Ba", "4e", 0.0149, 0.1263, 0.2418], ["Sn", "4e", 0.4893, 0.6285, 0.7556], ["O", "4e", 0.1221, 0.1288, 0.7329], ["O", "4e", 0.448, 0.6979, 0.1063]], "relaxed_in": "r²SCAN", "starting_structure": "a calculated one from the Open Quantum Materials Database"}, "ground_state": {"method": "r²SCAN", "program": "dft", "energy_above_hull_meV_per_atom": 89, "magnetic_order": "none"}, "notes_on_the_results": {"notes": ["By Löwdin's projections, Sn's valence shell holds 1.37 s and 1.67 p electrons, of which the p orbital along the axis of Vzz holds 0.76 electrons, and the two across it 0.45 each on average. These counts move charge from anions to cations, so they compare only between sites with like neighbours, and to about 0.03 electron. In our tests such counts followed large changes of a gradient, but not always those of about 10%. In a few test crystals an s electron was worth about +3.6 mm/s of shift, and a p electron −0.4."]}, "run_times": {"this_property": ["r²SCAN single point with electric field gradients (16 atoms, 128 k-points): 8 s on 16 vCPUs (AMD EPYC).", "r²SCAN single point (16 atoms, 128 k-points): 12 s on 16 vCPUs (AMD EPYC).", "Together these used 5.3 vCPU-minutes."]}}